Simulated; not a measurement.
{"formula": "Rb2PdI2Cl2", "space_group": "Pmm2", "property": "refractive index and optical absorption", "method": {"name": "r²SCAN+rVV10 by independent particles, moved to HSE06's gap, without excitons, local fields, phonons or spin–orbit coupling", "program": "dft", "known_error": "In our tests on 54 crystals with direct gaps over 1.2 eV, it missed the refractive index measured below the gap by 3% on average, while Abbe numbers were about a quarter too high, and absorption near the edge was often only half the measured."}, "notes": ["If p, d or f levels of I form a band edge, spin–orbit coupling mixes them, which can brighten a weak or forbidden transition, though not one that parity forbids, and can shrink the spread between polarisations.", "The onsets share the error of HSE06's gap. We have no test on such crystals, and in our tests on nine compounds of Pd, Pt or Ir without moments, none an oxide, fluoride or chloride, HSE06 missed the measured gap by 0.3 eV on average, either way.", "Coordinates of k are in the reciprocal axes of the conventional cell.", "The remaining notes are on the crystal's structure and ground state.", "In our tests on compounds of Rh, Ir, Pd, Pt or Au with oxygen or a halogen, the gap in r²SCAN+rVV10 was typically 30 to 50% narrower than HSE06's, which may itself be too wide."], "caution": "Some of these results are doubtful; see the notes after them.", "structure": {"cell": {"a": 4.457, "b": 7.651, "c": 7.627}, "sites": [["Rb", "1a", 0, 0, 0], ["Rb", "1b", 0, 0.5, 0.3987], ["Pd", "1c", 0.5, 0, 0.4517], ["I", "2h", 0.5, 0.2394, 0.6916], ["Cl", "2h", 0.5, 0.2198, 0.2311]], "relaxed_in": "r²SCAN+rVV10", "starting_structure": "a calculated one from the Open Quantum Materials Database"}, "values": {"refractive_index_at_long_wavelengths": 1.87, "electronic_permittivity": 3.49, "refractive_index_at_589_nm": 1.97, "refractive_index_at_589_nm_by_polarisation": {"along a": 1.71, "along b": 2.13, "along c": 2.04}, "birefringence_at_long_wavelengths": 0.308, "birefringence_at_589_nm": 0.426, "abbe_number": null, "onset_of_direct_absorption_at_1_per_μm_eV": 2.76, "onset_above_band_gap_eV": 0.8, "onset_of_direct_absorption_at_10_per_μm_eV": 3.06, "direct_absorption_at_589_nm_per_μm": 0, "efficiency_of_an_ideal_solar_cell_0.5_μm_thick_by_direct_absorption_percent": 5.5}, "ground_state": {"method": "r²SCAN+rVV10", "program": "dft", "energy_above_hull_meV_per_atom": 53, "magnetic_order": "none"}, "notes_on_the_results": {"notes": ["Every transition is moved up by 0.94 eV, which makes the least direct gap 2.17 eV, as in HSE06. The band gap in HSE06 is 1.96 eV, and without phonons nothing is absorbed between the two.", "The transition across r²SCAN+rVV10's least direct gap, at the zone-boundary point k = (0, 0.5, 0.5), is forbidden or nearly so: its Kane energy 2|p|²/m is under 0.01 eV. The first transition at that point whose mean Kane energy is 1 eV or more lies 2.39 eV higher.", "Direct absorption that is under 1 per μm, but can still matter in a thick piece, begins at the least direct gap of 2.17 eV.", "Some polarisation reaches 1 per μm at 2.69 eV, and at 5.13 eV all of them do, a spread of 2.44 eV. By axis, it is first reached at 5.13 eV along a, 2.69 eV along b and 2.87 eV along c.", "Up to 9 eV, the mean ε₂, smoothed by 0.1 eV, has peaks of 1.8 at 3.1 eV, 2.6 at 4.4 eV and 2.5 at 4.9 eV.", "The mean index rises by 0.1177 from 656 to 486 nm, for an Abbe number of 8.2, which doesn't count, since the crystal absorbs at or near those wavelengths.", "Sunlight (AM1.5G) offers 15.6 mA/cm² above the band gap of 1.96 eV, of which a film 500 nm thick on a mirror, with no reflection at its front, absorbs 3.7 by direct transitions. With only the radiative loss of a perfect absorber with that gap, a film's efficiency would be 5.5%.", "Spin–orbit coupling, which is left out, narrows the least direct gap by 0.09 eV, and may move the onsets by as much. The absorption at 589 nm could then be much stronger."]}, "run_times": {"this_property": ["HSE06 single point with band energies (7 atoms, 54 k-points, bands at 6 k-points): 18 s on 16 vCPUs (Intel Xeon).", "r²SCAN+rVV10 single point with independent-particle optics (7 atoms, 60 k-points, 30-point k-mesh for the optics, 92 bands, k·p interpolation between the k-points): 52 s on 4 vCPUs (Intel Xeon).", "r²SCAN+rVV10 single point with independent-particle optics (7 atoms, 60 k-points, 1 k-point for the optics, 18 empty bands): 29 s on 4 vCPUs (Intel Xeon).", "Together these used 10 vCPU-minutes."]}}